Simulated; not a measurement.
{"formula": "Pd5Se", "space_group": "C2/m", "property": "plasma frequency and Fermi velocity", "method": {"name": "r²SCAN", "program": "The DFT code and BoltzTraP2 26.3.1", "known_error": "In our tests on 28 metals, its plasma frequencies missed the measured ones by 13% in the median and were mostly too high, most of all in the magnets Fe and FeSn, at 1.7 and 2.6 times the measured."}, "notes": ["BoltzTraP2 interpolated the bands from 1769 irreducible k-points. The sums over the Fermi surface are at 300 K, without spin–orbit coupling. The plasma frequency is Drude's, unscreened. All electrons are taken to have one mean free path λ, which isn't calculated. Correlations that make electrons heavier are left out."], "values": {"plasma_frequency_eV": 4.06, "rms_fermi_velocity_1e5_m_per_s": 3.45, "resistivity_times_mean_free_path_1e-16_ohm_m2": 11.8, "lowest_plasma_frequency_eV": 3.53, "highest_plasma_frequency_eV": 4.4, "resistivity_times_mean_free_path_along_best_axis_1e-16_ohm_m2": 10.1, "resistivity_times_mean_free_path_along_worst_axis_1e-16_ohm_m2": 14.2}, "structure": {"cell": {"a": 9.22, "b": 4.381, "c": 5.435, "beta": 122.8}, "sites": [["Pd", "2a", 0, 0, 0], ["Pd", "4i", 0.3076, 0, 0.6737], ["Pd", "4i", 0.3586, 0, 0.2065], ["Se", "2c", 0, 0, 0.5]], "relaxed_in": "r²SCAN", "starting_structure": "a calculated one from the Alexandria database"}, "ground_state": {"method": "r²SCAN", "program": "dft", "energy_above_hull_meV_per_atom": 48, "magnetic_order": "none"}, "notes_on_the_results": {"notes": ["The plasma frequency is 4.40 eV at 8° from the normal to the bc plane, 4.21 along b and 3.53 at 8° from c, with a root mean square of 4.06.", "The resistivity times λ is 10.1 × 10⁻¹⁶ Ω m² along b, 11.8 at 13° from the normal to the bc plane and 14.2 at 13° from c, with a harmonic mean of 11.8."]}, "run_times": {"this_property": ["r²SCAN single point with band energies (6 atoms, 480 k-points, bands at 241 k-points): 22 s on 4 vCPUs (Intel Xeon).", "r²SCAN single point with band energies, 5 runs (6 atoms, 480 k-points): from 9 s (bands at 608 k-points) to 15 s (bands at 884 k-points) on 16 vCPUs (AMD EPYC), summing to 54 s.", "BoltzTraP2, band interpolation and Boltzmann transport, 3 runs (6 atoms, 5 bands): from 5 s (241 irreducible k-points) to 18 s (1,769 irreducible k-points) on 4 vCPUs (AMD EPYC), summing to 28 s.", "Together these used 18 vCPU-minutes."]}}